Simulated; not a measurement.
{"property": "adsorption energy", "adsorbate": "InEt3", "adsorbate_name": "triethylindium", "adsorbate_formula": "C6H15In", "surface": "bare β-Ga₂O₃(010)", "series": ["Adsorption of compounds of In on bare β-Ga₂O₃(010), changing the ligands", "Adsorption of the compounds MEt3 on bare β-Ga₂O₃(010), changing the central atom M"], "definition": "The energy of the slab with one adsorbate, less those of the relaxed clean slab and the free adsorbate, so that a negative one means binding. It has no zero-point, thermal or spin–orbit term.", "method": "Plane-wave PAW DFT, with a dipole correction and Gaussian smearing of 0.01 eV, extrapolated to none. r²SCAN+rVV10 relaxed the slabs at a cutoff of 570 eV with the Γ point. rev-vdW-DF2, RPBE-D3, HSE06-D3 and ωB97M-V are self-consistent single points on those structures, at 510 eV (570 for ωB97M-V). D3 is the dftd3 library's, with zero damping for RPBE and Becke–Johnson damping for HSE06. The free adsorbate is in a box, at Γ, relaxed from a conformer that the learned potential OrbMol chose. The DFT code's cutoffs are the middle of a smooth edge, and its single points have its search for lower electronic states. The slab's runs have no spin, and that with the adsorbate was tested for a magnetic state.", "slab": "The slab was cut from the bulk crystal, with 6 planes, of which the lowest 2 are held. Its back is bare and relaxed. Its cell has 48 Ga and 72 O, and one adsorbate on one side, which is 0.73 per nm².", "search": "The learned potential PET-MAD with D3 and another learned potential proposed poses from 240 starts and 48 further moves. DFT took a few steps in 13 trials, and went on to relax 7. The search was for the whole molecule, and didn't look for its reactions, whose products may lie much lower. Starts were put in contact, so a barrier may lie between the gas and a structure here.", "known_errors": "Against 25 measured energies of small molecules on bare MgO, TiO₂ and ZnO, r²SCAN+rVV10 passed our check. It missed them by 0.12 eV on average (20% of their mean), always binding too strongly, and changes between like cases by 0.08 eV (23%). The other methods' errors in the energies were 9% in rev-vdW-DF2, 17% in RPBE-D3, 24% in HSE06-D3 and 19% in ωB97M-V. None of those adsorbates had In, so this case counts as unchecked. In 76 adsorptions of molecules on silicon and, less often, its oxide and nitride, mostly weak ones, the mean differences from our values corrected to CCSD(T) were 8% (0.05 eV) for r²SCAN+rVV10, 10% for rev-vdW-DF2, 12% for ωB97M-V, 15% for RPBE-D3 and 17% for HSE06-D3. In 70 random cases, two searches that were at least as thorough as this one differed by over 0.05 eV in five (by up to 1.2 eV, or about 50%), and in a sixth only one of them found a minimum with the molecule whole. So a lower structure is missed in a few per cent or more. In 25 cases, 1.3 to 2 times the area moved the energy by 0.02 eV on average (1%), and 0.19 at most. In 27 cases on nine crystalline faces, a slab half as thick again moved it by 0.01 eV on average (1%) and 0.08 at most, but on rutile TiO₂(110) the thickness moved it by up to 0.3 eV (12%).", "notes": ["The energies here count from a higher, metastable form."], "doubts": ["Some of these results are doubtful; see the notes after them."], "adsorption_energy_eV": {"r²SCAN+rVV10": -2.59, "rev-vdW-DF2": -2.3, "RPBE-D3": -2.16, "HSE06-D3": -2.57, "ωB97M-V": -2.52}, "agreement": "The 5 functionals agree on the sign. They span 0.43 eV, or 17% of r²SCAN+rVV10's value.", "lower_product_from_another_start": {"about": "So in r²SCAN+rVV10 the whole adsorbate is at best metastable. The barrier to this wasn't calculated and may be high, and other products may lie lower.", "binding": "It is split into C4H10In (bonded to the surface's O) and C2H5 (bonded to the surface's Ga). Within the adsorbate 1 In–C bond opened. Within the slab 1 Ga–O bond opened.", "energy_from_the_same_zero_eV": {"r²SCAN+rVV10": -4.0, "rev-vdW-DF2": -3.41, "RPBE-D3": -3.1, "HSE06-D3": -3.9, "ωB97M-V": -3.97}}, "in_r²SCAN+rVV10": {"geometry": {"about": "A bond here is a distance within 0.4 Å of the sum of two covalent radii, or 0.3 Å with H.", "binding": "1 of its C is bonded to 1 Ga of the surface; its In is bonded to 1 O of the surface. Within the slab 1 Ga–O bond opened.", "bonds_to_the_surface": {"adsorbate C (which had bonds to 1 C, 2 H and 1 In) to surface Ga (which had bonds to 3 O)": {"ang": [1.98], "bond_index_ICOBI": [0.74]}, "adsorbate In (which had bonds to 3 C) to surface O (which had bonds to 3 Ga)": {"ang": [2.2], "bond_index_ICOBI": [0.41]}}, "height_of_its_lowest_C_over_the_outermost_O_ang": 1.7, "its_most_changed_bonds_free_and_adsorbed_ang": {"In–C": [[2.185, 2.732], [2.185, 2.151], [2.185, 2.156]]}, "angles_free_and_adsorbed_deg": {"at its bonded In": [[120.0, 120.0, 120.0], [97.4, 101.5, 151.4]]}, "largest_move_in_the_slab_but_for_H_ang": {"O": 0.81}, "shortest_distance_to_its_periodic_images_ang": 5.14}, "parts_of_the_energy_eV": {"straining_the_slab": 1.54, "straining_the_adsorbate": 2.47, "between_its_periodic_images_without_the_slab": -0.01, "joining_the_two_in_those_shapes": -6.59}, "rVV10's_term_within_the_whole_eV": -0.55, "bader_charges_e": {"net_on_the_adsorbate's_atoms": 0.35, "at_its_closest_bonds_before_and_after": {"adsorbate C (which had bonds to 1 C, 2 H and 1 In)": [-0.32, -0.4], "surface Ga (which had bonds to 3 O)": [1.85, 1.77], "adsorbate In (which had bonds to 3 C)": [1.18, 1.31], "surface O (which had bonds to 3 Ga)": [-1.25, -1.29]}}, "dipole_of_the_free_adsorbate_debye": 0.01, "shift_of_the_vacuum_level_on_adsorption_eV": -0.85, "structure": {"about": "In Å, from the slab's nearest atom, with z along the outward normal.", "cell_ang": [[11.595, 0.0, 0.0], [-2.913, 11.854, 0.0], [0.0, 0.0, 32.0]], "adsorbate": ["In 1.62 3.23 2.66", "C -0.05 0.23 2.91", "C 0.44 0.97 1.67", "H -1.13 0.09 2.87", "H 0.18 0.75 3.85", "H 0.41 -0.76 2.98", "H -0.04 1.95 1.52", "H 1.54 1.01 1.63", "C -0.57 5.33 2.29", "C -0.09 4.34 3.34", "H -0.84 4.82 1.36", "H -1.47 5.87 2.62", "H 0.17 6.10 2.05", "H -0.86 3.60 3.58", "H 0.18 4.84 4.28", "C 4.65 3.47 3.16", "C 3.59 2.39 2.98", "H 4.72 4.12 2.29", "H 4.46 4.10 4.04", "H 5.64 3.02 3.30", "H 3.52 1.73 3.84", "H 3.82 1.77 2.11"], "nearest_atoms_of_the_slab": ["Ga 0.00 0.00 0.00", "O 1.68 3.71 0.52", "O -1.20 3.03 -0.11", "O 4.64 3.05 -0.08", "O 1.40 7.04 -0.06", "O -1.48 7.11 -0.10", "Ga 1.40 5.31 -0.35", "O 1.45 -1.20 -0.22", "Ga 2.96 2.89 -0.53", "O 0.06 4.88 -1.65", "O -1.51 -0.96 -0.08", "Ga -1.50 6.03 -1.54", "O 0.02 1.03 -1.63", "O 2.69 1.32 -1.51", "Ga -0.29 2.89 -1.72", "O 4.13 -0.88 -0.06", "Ga -2.84 2.51 -0.42", "O 7.23 3.35 -0.02", "O 4.28 7.01 -0.08", "Ga 2.91 -0.74 -1.45", "O -3.00 4.97 -1.78", "Ga 7.25 5.16 -0.45"]}}, "orbital_levels_from_the_vacuum_eV": {"about": "A thin slab's edges differ from a thick crystal's, and may be those of either face. An empty level within 1.2 eV of the vacuum is left out.", "r²SCAN+rVV10": {"clean_slab_over_the_whole_zone": {"highest_filled": -6.41, "lowest_empty": -4.49}, "free_adsorbate": {"highest_filled": -5.48, "lowest_empty": -1.36}, "with_the_adsorbate_on_the_mesh": {"highest_filled": -5.57, "lowest_empty": -3.61, "shares_of_those_on_the_adsorbate": [0.0, 0.03]}}, "HSE06": {"clean_slab_over_the_whole_zone": {"highest_filled": -7.19, "lowest_empty": -4.08}, "free_adsorbate": {"highest_filled": -6.04, "lowest_empty": -1.26}, "with_the_adsorbate_on_the_mesh": {"highest_filled": -6.38, "lowest_empty": -3.23, "shares_of_those_on_the_adsorbate": [0.0, 0.03]}}}, "notes_on_the_results": {"doubts": ["It counts as whole, but has 1 In–C bond stretched by over 18%, and so has gone part of the way to a reaction."]}, "runs_below": "They are those on the slab with its adsorbate, and any that ran out of memory. The references' had like inputs, and are left out with their warnings. The first steps were stopped after six on purpose, which the DFT code can call a failure.", "run_times": ["run in the DFT code that needed more memory, 6 runs: 48 to 705 s each on 8 vCPUs (AMD EPYC).", "relaxations with a learned potential, and not DFT (142 atoms): 44 s on one shared H100.", "search for poses with the learned potential PET-MAD-S 1.6.0 and D3 (142 atoms): 1,841 s on 16 vCPUs (AMD EPYC).", "r²SCAN+rVV10 first steps from several poses in the DFT code, 4 runs (142 atoms): 215 to 561 s each on 8 vCPUs (AMD EPYC, Intel Xeon).", "r²SCAN+rVV10 relaxation, 7 runs (142 atoms): 48 to 942 s each on 8 vCPUs (AMD EPYC, Intel Xeon).", "r²SCAN+rVV10 single point, 3 runs (142 atoms): 71 to 155 s each on 16 vCPUs (AMD EPYC).", "rev-vdW-DF2 and RPBE single points, 2 runs (142 atoms): 72 to 79 s each on 8 vCPUs (Intel Xeon).", "HSE06 single point, 2 runs (142 atoms): 411 to 423 s each on 8 vCPUs (AMD EPYC).", "ωB97M-V single point, 2 runs (142 atoms): 1,705 to 2,371 s each on 16 vCPUs (Intel Xeon)."]}